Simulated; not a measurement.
{"formula": "Hf6AlP2", "space_group": "P-62m", "property": "relaxed structure and formation energy", "method": {"name": "r²SCAN", "program": "dft", "known_error": "On compounds other than oxides and halides in our tests, it missed measured formation enthalpies by 0.06 eV per atom and volumes by 1.6% on average. Its competing phases and elements may have used any of our builds. Put on one zero, their energies agreed within 0.13 meV per atom in nine of ten, but about one magnetic run in fifty ended in another state."}, "notes": ["A learned potential took the relaxation's first steps, and DFT finished it. No distortion of lower symmetry was looked for, except any that an order of spins or orbitals brings, so the crystal may be unstable against one.", "The values with spin–orbit coupling rest on a further run, with no atom moved. All the others leave it out.", "The hull is built from a list of measured and predicted phases of these elements, in the same method. Most of those were relaxed by a learned potential and then loosely by DFT, which in a few left the potential's cell as it was.", "In our tests the cohesive energies of 22 transition metals missed by 0.4 eV per atom on average, and a compound carries its elements' errors in proportion.", "The states at the Fermi level are averaged over about 0.1 eV.", "A label such as Hf1 counts that element's sites, in the structure's order.", "The formation energy is relative to hcp Hf, fcc Al and black P (measured enthalpies usually start from red P or else from white P, which lies higher).", "Our list of phases has no other structure of this formula, so none was compared."], "structure": {"cell": {"a": 7.138, "c": 3.804}, "sites": [["Hf", "3f", 0.412, 0, 0], ["Hf", "3g", 0.7427, 0, 0.5], ["Al", "1a", 0, 0, 0], ["P", "2d", "1/3", "2/3", 0.5]], "relaxed_in": "r²SCAN", "before_relaxation": {"source": "a calculated one from the Alexandria database", "space_group": "P-62m", "cell": {"a": 7.166, "c": 3.812}, "sites": [["Hf", "3f", 0.4123, 0, 0], ["Hf", "3g", 0.7417, 0, 0.5], ["Al", "1a", 0, 0, 0], ["P", "2d", "1/3", "2/3", 0.5]]}}, "values": {"formation_energy_eV_per_atom": -0.773, "energy_above_hull_meV_per_atom": 84, "cohesive_energy_eV_per_atom": 6.17, "band_gap_eV": 0.0, "states_at_fermi_level_per_eV_per_atom": 0.23, "unenhanced_sommerfeld_coefficient_mJ_per_K2_per_mol_of_atoms": 0.54, "density_g_per_cm3": 11.47, "volume_Å3_per_atom": 18.65, "magnetic_order": "none", "formation_energy_with_spin_orbit_eV_per_atom": -0.775, "band_gap_with_spin_orbit_eV": 0.0, "states_at_fermi_level_with_spin_orbit_per_eV_per_atom": 0.23, "dimensions_of_bonding": 3, "is_polar": false, "nearest_neighbours_Å": {"Hf–Al": 2.64, "Hf–P": 2.69}, "neighbours": {"Hf1": "4 P at 2.87 Å, 1 Al at 2.94 Å and 12 Hf (6 at 3.03 to 3.20 and 6 at 3.73 to 3.80 Å)", "Hf2": "2 Al at 2.64 Å, 2 P at 2.69 Å and 8 Hf (2 at 3.03, 2 at 3.18 and 4 at 3.20 Å)", "Al": "9 Hf (6 at 2.64 and 3 at 2.94 Å) [tricapped trigonal prism]", "P": "9 Hf (3 at 2.69 and 6 at 2.87 Å)"}, "shortest_distances_of_other_pairs_Å": {"Al–Al": 3.8}, "lowest_mixture_of_other_formulas": [{"formula": "Hf2P", "space_group": "Pnnm", "share_of_atoms": 0.444, "formation_energy_eV_per_atom": -1.096, "structure_is_from": "the Materials Project"}, {"formula": "Hf3P", "space_group": "P4_2/n", "share_of_atoms": 0.296, "formation_energy_eV_per_atom": -0.86, "structure_is_from": "the Materials Project"}, {"formula": "Hf4Al3", "space_group": "P6/mmm", "share_of_atoms": 0.259, "formation_energy_eV_per_atom": -0.446, "structure_is_from": "the Materials Project"}], "energy_above_that_mixture_meV_per_atom": 84}, "notes_on_the_results": {"notes": ["Through its 4 P, Hf1 shares edges with 8 Hf, and corners with 16 Hf (Hf–P–Hf 70 to 138°). Through its 2 P, Hf2 shares edges with 2 Hf, and corners with 12 Hf (Hf–P–Hf 70 to 138°). That count leaves out Al.", "No lower state came from starting with parallel spins."]}, "run_times": {"relaxation_and_ground_state": ["The learned potential PET-MAD, first guess at the structure, which DFT may not use (9 atoms): 14 s on 4 vCPUs (AMD EPYC).", "r²SCAN single point, 5 runs (9 atoms): from 13 s (225 k-points, light settings) to 32 s (637 k-points) on 4 vCPUs (Intel Xeon), summing to 2.1 min.", "r²SCAN relaxation (9 atoms, 270 k-points, 6 steps): 35 s on 4 vCPUs (Intel Xeon).", "r²SCAN single point with band energies (9 atoms, 360 k-points, bands at 128 k-points): 21 s on 16 vCPUs (Intel Xeon).", "r²SCAN single point with density of states (9 atoms, 128 k-points, 1,024-point k-mesh for the density of states): 26 s on 4 vCPUs (Intel Xeon).", "r²SCAN+SOC single point with density of states (9 atoms, 128 k-points, 1,024-point k-mesh for the density of states): 17 s on 16 vCPUs (AMD EPYC).", "Together these used 24 vCPU-minutes."]}}